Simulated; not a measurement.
{"formula": "BaAl2O(BO3)2", "space_group": "R32", "property": "band gap under pressure", "method": {"name": "r²SCAN, from cells of slightly less and more volume with the shape and atoms relaxed, at 0 K", "program": "dft", "known_error": "In our tests of r²SCAN on nine mostly stiff crystals without moments, the gap's dE/d ln V was on average 1.0 eV from the measured one and its dE/dP 7 meV per GPa, though a soft crystal's error per GPa can be many times that."}, "notes": ["The remaining notes are on the crystal's structure and ground state.", "The gap in r²SCAN is typically 20 to 30% too narrow, by our tests."], "caution": "Some of these results are doubtful; see the notes after them.", "structure": {"cell": {"a": 5.022, "c": 24.519}, "sites": [["Ba", "3a", 0, 0, 0], ["Al", "6c", 0, 0, 0.4315], ["B", "6c", 0, 0, 0.2632], ["O", "3b", 0, 0, 0.5], ["O", "18f", 0.0269, 0.5748, 0.9328]], "relaxed_in": "r²SCAN", "starting_structure": "a calculated one from the Materials Project"}, "values": {"gap_slope_with_pressure_meV_per_GPa": 35.9, "gap_slope_with_log_volume_eV": -3.48, "least_direct_gap_slope_with_log_volume_eV": null, "hydrostatic_bulk_modulus_GPa": 96.8}, "ground_state": {"method": "r²SCAN", "program": "dft", "energy_above_hull_meV_per_atom": 18, "band_gap_eV": 5.27, "magnetic_order": "none"}, "notes_on_the_results": {"notes": ["With 2% less and more volume (steps of 0.02 in ln V), and the shape and atoms relaxed, the pressure changes by +2.03 and −1.84 GPa, which is a bulk modulus of 96.8 GPa. Each 1% of volume changes a by 0.24% and c by 0.53%.", "The r²SCAN gap changes by +67 meV when squeezed and by −72 meV when stretched, so dE/d ln V is −3.48 eV and dE/dP is 35.9 meV per GPa.", "The least direct gap changes by +67 meV when squeezed and by −79 meV when stretched. Those make no single slope. The squeezed side alone gives a dE/d ln V of −3.36 eV and the stretched side −3.93, and neither counts as a result."]}, "run_times": {"this_property": ["r²SCAN relaxation in a fixed cell, 5 runs (12 atoms, 256 k-points): from 6 s (1 step) to 13 s (5 steps) on 16 vCPUs (AMD EPYC), summing to 48 s.", "r²SCAN single point with band energies, 3 runs (12 atoms, bands at 28 k-points): from 10 s to 12 s (both of those: 64 k-points) on 4 vCPUs (AMD EPYC), summing to 32 s.", "Together these used 15 vCPU-minutes."]}}